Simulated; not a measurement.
{"formula": "Rh2GaAs", "space_group": "P2_1/c", "property": "Bader charges", "method": {"name": "r²SCAN, with Bader's analysis of the density", "program": "our DFT code", "known_error": "In our tests on over 100 crystals, our DFT code's and VASP's mean charges of an element differed by 0.01 e in the median, and by about 0.3 e at most, in perchlorates, where our DFT code's match a calculation with all the electrons."}, "notes": ["Sites are numbered by element in the order of the structure's list, and are given only where an element's atoms differ by 0.05 e or more.", "A Bader charge is not an oxidation state: in a salt it's usually smaller, and in an alloy it also counts how the atoms share the space.", "Our own script averages the atoms' charges, and gives any maximum of the density on a bond between two like atoms of a non-metal or metalloid to those atoms.", "Electrons between the atoms, as in an electride, count as an atom's unless the density has a maximum there."], "values": {"mean_charges_e": {"Rh": -0.34, "Ga": 0.57, "As": 0.12}, "charges_of_unlike_sites_e": {"Rh1": -0.25, "Rh2": -0.44}, "mean_basin_volumes_Å3": {"Rh": 16.6, "Ga": 13.1, "As": 14.9}}, "structure": {"cell": {"a": 6.898, "b": 6.297, "c": 5.648, "beta": 89.97}, "sites": [["Rh", "4e", 0.1055, 0.2075, 0.4924], ["Rh", "4e", 0.3574, 0.7017, 0.0052], ["Ga", "4e", 0.3805, 0.0845, 0.1962], ["As", "4e", 0.1339, 0.5621, 0.3053]], "relaxed_in": "r²SCAN", "starting_structure": "a calculated one from the Alexandria database"}, "ground_state": {"method": "r²SCAN", "program": "our DFT code", "energy_above_hull_meV_per_atom": 61, "magnetic_order": "none"}, "run_times": {"this_property": ["Our DFT code, r²SCAN single point with Bader charges (16 atoms, 360 k-points): 49 s on 16 vCPUs (Intel Xeon)."]}}